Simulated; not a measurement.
{"formula": "Na2Ca3PaS6", "space_group": "C2/m", "property": "magnetic ground state among collinear orders", "method": {"name": "r²SCAN", "program": "dft", "known_error": "On compounds of Ce, Yb and the actinides in our tests, it told rightly whether a magnet has a net moment or is an antiferromagnet in 29 of 41, and gave moments to 30 of 43 that have no magnetic order. Its competing phases and elements may have used any of our builds. Put on one zero, their energies agreed within 0.13 meV per atom in nine of ten, but about one magnetic run in fifty ended in another state."}, "notes": ["The moments are spins alone, and a site's is that within a sphere whose radius is about 0.4 of its atom's shortest bond.", "The values with spin–orbit coupling rest on a further run, with no atom moved and the spins started along c. All the others leave it out.", "Few compounds of Pa have been made, so a missing competing phase is likelier than usual.", "A partly filled 5f shell has several states in r²SCAN, and a calculation can end in one that is up to 0.1 eV per atom above the lowest, with another gap and another ranking of the magnetic orders.", "The moments on protactinium are the spins alone, without the orbital moment, which opposes the spin and is usually as large or larger. The real moments on protactinium, and their order, may be quite different, or they may vanish.", "r²SCAN puts the filled 5f levels of protactinium too high and the empty ones too low, so the real gap may be much wider than r²SCAN's.", "With spin–orbit coupling a gap in r²SCAN is usually too narrow, so it needn't be nearer the real one than the gap without."], "caution": "Some of these results are doubtful; see the notes after them.", "structure": {"cell": {"a": 6.997, "b": 12.094, "c": 6.961, "beta": 109.59}, "sites": [["Na", "4g", 0, 0.1658, 0], ["Ca", "2c", 0, 0, 0.5], ["Ca", "4h", 0, 0.33, 0.5], ["Pa", "2b", 0, 0.5, 0], ["S", "4i", 0.2662, 0, 0.2479], ["S", "8j", 0.243, 0.3407, 0.2519]], "relaxed_in": "r²SCAN", "starting_structure": "a calculated one from the Alexandria database"}, "values": {"magnetic_order": "ferromagnetic", "kind_of_order_is_decided_in_this_method": false, "net_moment_μB_per_formula_unit": 1.0, "magnetisation_T": 0.042, "site_moments_μB": {"Pa": 0.94}, "with_spin_orbit": {"sizes_of_spin_moments_μB": {"Pa": 0.87}, "net_spin_moment_μB_per_formula_unit": 0.93}, "without_it_on_the_same_k_points": {"sizes_of_spin_moments_μB": {"Pa": 0.94}, "net_spin_moment_μB_per_formula_unit": 1.0}, "list_of_orders": [{"order": "parallel spins", "energy_meV_per_magnetic_atom": 0}, {"order": "spins opposed in none of the Pa–Pa pairs at 6.96 Å and 2/3 at 6.99 Å", "energy_meV_per_magnetic_atom": 0.1}, {"order": "spins opposed in all of the Pa–Pa pairs at 6.96 Å and none at 6.99 Å", "energy_meV_per_magnetic_atom": 0.2}, {"order": "spins opposed in all of the Pa–Pa pairs at 6.96 Å and 2/3 at 6.99 Å", "energy_meV_per_magnetic_atom": 0.4}]}, "ground_state": {"method": "r²SCAN", "program": "dft", "energy_above_hull_meV_per_atom": 8}, "notes_on_the_results": {"notes": ["By their coarse meshes of k-points, the list's energies can be several meV off.", "The lowest orders that were compared lie within 1 meV per magnetic atom of each other, so in this method the crystal would order only below about 10 K, if at all, unless other pairs of spins couple more strongly.", "The magnetic order is undecided, since the lowest states are too close to rank with confidence. One of them has opposed spins and no net moment, and the values are for another.", "This is the lowest state found from seven collinear starts. The list's distances and energies, per Pa, are from rougher runs with fewer k-points, on the structure relaxed from parallel spins. With the full k-points, and relaxed only where that promised a gain, the best other state lies 0.1 meV per Pa higher. The gap depends on the order: in r²SCAN and on the same k-points, another state, with opposed spins and no net moment, has a gap that is 0.09 eV wider. The list leaves out the state without moments, which lies at +549."]}}